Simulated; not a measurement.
{"material": "amorphous SiO₂/largely crystalline HfO₂ with an oxide layer of 75% Sc and 25% Ti", "family": "dipole layers between amorphous silica and largely crystalline hafnia", "design": {"dopant": "Ti", "codopant": "Sc", "share": 75}, "added_cations_1e14_per_cm2": {"Sc": 5.44, "Ti": 1.81}, "method": "Learned potentials made this structure. NEP89 quenched the two films, and PET-MAD relaxed them, and then, with every mass set to 25 u, melted the middle of the stack at 5000 K, held it at 3200 K for 4.5 ps, cooled it to 1400 K in 9 ps and then to 100 K, and relaxed it. r²SCAN at 500 eV (PAW, Γ point, dipole correction) then relaxed it for up to 12 steps, towards 0.12 eV/Å. Atoms tagged 0 stayed where the potentials put them, and those tagged 2 moved as one body. The undoped stacks' and crystalline oxides' values were calculated beforehand in the DFT code, with the same PAW files. A threshold shift is the vacuum step of a blank, which is the same stack with a layer of HfO₂, less this stack's.", "check_against_measurements": "This method missed its check: for six elements, differences between mean shifts were 0.32 V off, where 0.25 was allowed and predicting no change gives 0.44. That supports a large change's direction, and not its size. The other quantities are unchecked. Measured with Sc alone, in other stacks: −0.05 V for a whole film of its oxide, with fixed charge taken out (Adachi et al., ECS Transactions 11(4), 157, 2007). Measured with Ti alone, in other stacks: about +0.25 V for 1 nm of its oxide (Maeng et al., Applied Physics Letters 96, 082905, 2010).", "limits": "There is no silicon channel, gate metal or fixed charge, and the layer was put at the interface by hand. The potentials have no explicit long-range electrostatics. PET-MAD's energies favour large dipoles more than r²SCAN's do, so it probably exaggerates differences between layers. The slab's free faces can set its gap. The melt's height is fixed by an assumed volume for each oxide, which the added thickness mostly repeats.", "note": "This is one small glass. Its step scatters from glass to glass by 0.6 to 1.2 V, depending on the layer, so only the mean of many is a prediction. A state's shares are as the DFT code divides it among the atoms, and another division would give other shares.", "zero_of_the_shifts": "The blank only adds HfO₂ to HfO₂, which should shift nothing, yet its vacuum step lies 0.26 ± 0.05 V from that of the stack with no layer, for an unknown cause. So the zero of these shifts is unsure by about that much, and those from the blank were mostly more negative than the measured ones. This layer's mean shift is negative from the blank and positive from the stack with no layer, so the calculation doesn't show which way it moves a threshold.", "threshold_shift_of_all_cells_V": {"mean": -0.134, "standard_error": 0.06, "cells": 128, "mean_from_the_stack_with_no_layer": 0.131}, "r2SCAN": {"vacuum_step_hafnia_less_silica_eV": -1.72, "slab_gap_eV": 4.05, "highest_filled_state_shares": {"O": 0.95, "Si": 0.01, "Hf": 0.03, "Sc": 0.0, "Ti": 0.0}, "lowest_empty_state_shares": {"O": 0.18, "Si": 0.0, "Hf": 0.03, "Sc": 0.03, "Ti": 0.76}, "threshold_shift_V": -0.279, "largest_force_left_eV_per_angstrom": 0.484, "dopants": {"Sc": {"effective_coordination_number": 4.57, "oxygen_bond_angstrom": 2.063, "share_of_its_oxygens_on_Si": 0.52, "share_of_its_oxygens_on_Hf": 0.52}, "Ti": {"effective_coordination_number": 4.12, "oxygen_bond_angstrom": 1.864, "share_of_its_oxygens_on_Si": 0.0, "share_of_its_oxygens_on_Hf": 0.75}}, "Si_O_Si_bridges": 42, "oxygens_on_one_Si": 12, "O_O_bonds": 0}, "HSE06_on_that_structure": {"vacuum_step_hafnia_less_silica_eV": -1.819, "slab_gap_eV": 5.368}, "structure_from_the_learned_potentials": {"cell_angstrom": [10.5, 10.5, 29.0], "elements": "O O O O Si O O Si O O O Si O O Si O O Si O O O O O O O O O O Si O Si O Si O O Si O Si O O O O Si O Si O O Si O O Si Si Si O O Si O O O O O Si Si O Si Si O Si Si Si O O O O O O O O O O O Hf Hf O Hf Hf O O O O O O O O O O O O O Hf O Hf O Hf O O O Hf O O O O Hf O O O O O Hf O Hf O Hf Hf Hf Hf Hf Hf Hf Hf O O O Hf Hf O O Hf O O O Hf O Hf O O O Sc Ti O O O Ti Sc O O Sc O Sc O Sc Sc O O O", "tags": "101111010100111100110011010010011000100010010101010101110000000101001001112111112221212111222121222222121211122211112212112111112122122222221112111111111111111111111", "positions_angstrom": [[1.528, 2.027, 9.937], [8.316, 8.392, 5.538], [6.658, 3.565, 11.17], [2.697, 0.569, 11.731], [1.349, 0.018, 13.939], [7.277, 3.77, 16.696], [6.318, 6.711, 5.36], [2.873, 1.951, 10.882], [1.421, 1.264, 5.613], [4.196, 1.705, 9.97], [6.534, 1.057, 6.038], [5.37, 5.598, 6.051], [4.577, 9.551, 10.423], [4.242, 5.105, 9.733], [0.138, 5.858, 14.365], [0.294, 10.363, 15.226], [9.181, 1.003, 5.68], [1.27, 0.757, 8.91], [0.589, 7.116, 15.231], [8.581, 1.481, 11.327], [0.269, 9.429, 5.814], [5.67, 9.144, 5.846], [10.482, 6.205, 12.749], [3.465, 7.496, 9.222], [2.613, 5.385, 7.654], [7.891, 6.465, 12.538], [7.86, 4.992, 8.216], [8.038, 2.604, 7.396], [7.597, 6.069, 14.143], [3.978, 0.631, 5.814], [2.709, 4.539, 6.27], [9.325, 6.015, 10.329], [3.902, 8.097, 10.673], [3.137, 3.019, 6.567], [5.168, 0.045, 8.112], [8.206, 8.943, 8.438], [1.111, 9.97, 9.877], [0.126, 0.5, 6.197], [1.202, 4.577, 5.678], [2.591, 0.856, 7.984], [1.736, 1.61, 14.262], [9.595, 8.329, 7.86], [6.825, 8.054, 6.121], [4.965, 7.284, 11.599], [2.78, 1.459, 6.483], [3.17, 3.185, 11.87], [8.992, 4.563, 5.876], [9.221, 5.665, 11.912], [10.44, 6.802, 5.886], [7.502, 9.77, 12.38], [10.389, 5.257, 6.359], [1.706, 9.809, 11.388], [3.793, 6.082, 8.495], [0.595, 10.049, 12.565], [9.126, 3.51, 9.81], [7.788, 0.058, 11.017], [3.939, 5.173, 5.382], [8.042, 10.459, 7.873], [7.034, 8.044, 7.75], [0.086, 0.824, 7.809], [4.993, 6.322, 7.452], [9.786, 8.22, 6.244], [7.77, 4.099, 6.866], [8.289, 9.278, 10.032], [9.235, 4.966, 9.085], [5.078, 0.38, 9.669], [6.305, 4.276, 6.208], [5.329, 0.082, 6.489], [8.205, 3.078, 11.099], [7.97, 1.132, 6.761], [10.423, 5.112, 7.993], [2.494, 8.408, 11.455], [5.453, 9.497, 14.058], [2.235, 5.392, 18.25], [5.78, 7.022, 23.586], [3.9, 7.088, 15.959], [4.632, 3.615, 19.964], [10.069, 1.495, 17.888], [4.829, 5.256, 17.799], [4.902, 0.102, 19.886], [8.543, 1.771, 21.824], [1.823, 8.768, 23.213], [4.409, 0.019, 22.113], [9.016, 5.533, 14.765], [9.656, 3.521, 22.113], [5.983, 5.307, 19.518], [5.821, 5.265, 21.63], [7.208, 3.765, 19.436], [4.987, 0.129, 16.261], [10.277, 6.992, 19.981], [8.222, 7.017, 23.639], [2.97, 0.018, 23.637], [3.294, 5.269, 21.825], [4.43, 6.95, 19.929], [0.529, 7.02, 23.585], [9.869, 4.914, 17.916], [5.78, 3.518, 23.588], [0.572, 8.767, 21.628], [2.971, 3.518, 23.64], [1.822, 5.268, 23.212], [8.222, 0.018, 23.637], [7.075, 8.767, 23.214], [7.483, 9.53, 18.939], [1.823, 1.766, 23.213], [7.609, 1.516, 18.489], [0.571, 5.269, 21.626], [9.928, 0.032, 20.028], [3.514, 6.94, 18.009], [4.55, 8.775, 18.03], [3.293, 1.77, 21.824], [8.545, 8.768, 21.824], [8.542, 5.269, 21.823], [8.701, 3.314, 17.963], [7.904, 10.355, 16.238], [9.897, 3.36, 19.964], [10.008, 9.18, 17.77], [8.221, 3.52, 23.64], [5.821, 1.76, 21.631], [0.656, 1.702, 16.092], [0.57, 1.76, 21.629], [3.35, 3.623, 18.043], [2.022, 10.494, 19.391], [7.073, 1.767, 23.215], [5.916, 8.602, 19.548], [3.982, 9.046, 15.378], [0.551, 5.096, 19.424], [0.806, 1.681, 19.528], [5.996, 2.007, 19.545], [4.408, 3.52, 22.117], [3.626, 0.204, 18.078], [2.971, 7.018, 23.638], [5.821, 8.766, 21.63], [1.922, 3.366, 19.564], [9.659, 0.019, 22.111], [7.074, 5.268, 23.215], [3.293, 8.768, 21.823], [0.53, 3.52, 23.582], [4.408, 7.02, 22.114], [5.781, 0.02, 23.586], [0.53, 0.019, 23.585], [1.768, 7.932, 18.188], [0.525, 8.828, 19.51], [6.995, 6.946, 19.365], [9.659, 7.019, 22.111], [4.132, 4.938, 13.51], [6.526, 0.699, 10.244], [2.557, 9.461, 14.094], [7.905, 3.332, 14.944], [6.469, 0.226, 15.147], [2.125, 1.934, 17.478], [1.068, 4.557, 14.458], [6.737, 1.793, 14.455], [8.57, 10.468, 17.932], [2.7, 3.63, 13.963], [2.531, 9.82, 16.61], [6.63, 4.788, 14.273], [6.377, 8.231, 12.768], [6.747, 7.325, 14.611], [0.831, 8.633, 16.388], [4.644, 1.979, 18.075], [4.846, 5.232, 15.343], [4.86, 4.509, 11.467], [3.518, 3.837, 15.916], [8.957, 4.066, 12.258], [9.634, 2.858, 15.857]]}, "structure_after_r2SCAN": {"cell_angstrom": [10.5, 10.5, 29.0], "elements": "O O O O Si O O Si O O O Si O O Si O O Si O O O O O O O O O O Si O Si O Si O O Si O Si O O O O Si O Si O O Si O O Si Si Si O O Si O O O O O Si Si O Si Si O Si Si Si O O O O O O O O O O O Hf Hf O Hf Hf O O O O O O O O O O O O O Hf O Hf O Hf O O O Hf O O O O Hf O O O O O Hf O Hf O Hf Hf Hf Hf Hf Hf Hf Hf O O O Hf Hf O O Hf O O O Hf O Hf O O O Sc Ti O O O Ti Sc O O Sc O Sc O Sc Sc O O O", "tags": "101111010100111100110011010010011000100010010101010101110000000101001001112111112221212111222121222222121211122211112212112111112122122222221112111111111111111111111", "positions_angstrom": [[1.49, 1.986, 9.972], [8.316, 8.392, 5.538], [6.595, 3.548, 11.153], [2.684, 0.47, 11.696], [1.125, 0.085, 13.704], [6.725, 3.919, 16.084], [6.318, 6.711, 5.36], [2.862, 1.878, 10.878], [1.421, 1.264, 5.613], [4.161, 1.598, 9.966], [6.534, 1.057, 6.038], [5.37, 5.598, 6.051], [4.708, 9.431, 10.444], [4.203, 5.091, 9.712], [0.033, 5.6, 14.484], [0.079, 10.539, 14.964], [9.181, 1.003, 5.68], [1.27, 0.757, 8.91], [0.683, 6.865, 15.195], [8.569, 1.499, 11.311], [0.269, 9.429, 5.814], [5.67, 9.144, 5.846], [10.623, 5.81, 12.822], [3.441, 7.516, 9.151], [2.613, 5.385, 7.654], [8.107, 6.602, 12.441], [7.86, 4.992, 8.216], [8.038, 2.604, 7.396], [7.604, 6.282, 14.012], [3.978, 0.631, 5.814], [2.709, 4.539, 6.27], [9.444, 5.962, 10.35], [3.887, 8.026, 10.62], [3.137, 3.019, 6.567], [5.168, 0.045, 8.112], [8.206, 8.943, 8.438], [1.174, 9.89, 9.761], [0.126, 0.5, 6.197], [1.202, 4.577, 5.678], [2.591, 0.856, 7.984], [1.543, 1.668, 13.909], [9.595, 8.329, 7.86], [6.825, 8.054, 6.121], [4.913, 7.076, 11.464], [2.78, 1.459, 6.483], [3.167, 3.137, 11.811], [8.992, 4.563, 5.876], [9.302, 5.581, 11.92], [10.44, 6.802, 5.886], [7.413, 9.91, 12.454], [10.389, 5.257, 6.359], [1.678, 9.736, 11.299], [3.793, 6.082, 8.495], [0.424, 10.068, 12.302], [9.094, 3.507, 9.803], [7.764, 0.092, 11.032], [3.939, 5.173, 5.382], [8.042, 10.459, 7.873], [7.034, 8.044, 7.75], [0.086, 0.824, 7.809], [4.993, 6.322, 7.452], [9.786, 8.22, 6.244], [7.77, 4.099, 6.866], [8.214, 9.259, 10.067], [9.235, 4.966, 9.085], [5.084, 0.316, 9.674], [6.305, 4.276, 6.208], [5.329, 0.082, 6.489], [8.131, 3.071, 11.046], [7.97, 1.132, 6.761], [10.423, 5.112, 7.993], [2.487, 8.342, 11.401], [5.06, 9.31, 13.418], [1.958, 5.311, 17.862], [5.555, 6.903, 23.13], [3.843, 6.966, 15.635], [4.372, 3.473, 19.521], [9.671, 1.527, 17.35], [4.534, 5.146, 17.445], [4.71, -0.033, 19.485], [8.318, 1.652, 21.368], [1.598, 8.649, 22.757], [4.184, -0.1, 21.658], [8.884, 5.601, 14.745], [9.432, 3.402, 21.657], [5.717, 5.217, 19.103], [5.596, 5.147, 21.174], [6.892, 3.645, 18.9], [4.962, -0.131, 15.702], [9.98, 6.87, 19.493], [7.997, 6.898, 23.183], [2.746, -0.1, 23.181], [3.069, 5.15, 21.369], [4.22, 6.836, 19.503], [0.305, 6.902, 23.129], [9.703, 4.584, 17.317], [5.555, 3.399, 23.132], [0.348, 8.648, 21.172], [2.746, 3.399, 23.185], [1.597, 5.149, 22.757], [7.997, -0.101, 23.181], [6.85, 8.649, 22.758], [7.247, 9.456, 18.316], [1.598, 1.648, 22.757], [7.199, 1.438, 17.816], [0.346, 5.15, 21.171], [9.659, -0.035, 19.564], [3.254, 6.852, 17.614], [4.35, 8.658, 17.667], [3.069, 1.651, 21.368], [8.32, 8.649, 21.368], [8.317, 5.151, 21.367], [8.204, 3.249, 17.32], [7.732, 10.318, 15.574], [9.575, 3.271, 19.516], [9.78, 9.145, 17.272], [7.996, 3.401, 23.184], [5.596, 1.642, 21.175], [0.266, 2.084, 15.579], [0.345, 1.641, 21.173], [3.035, 3.501, 17.73], [1.73, 10.463, 18.948], [6.848, 1.648, 22.759], [5.786, 8.492, 19.087], [3.82, 8.903, 14.953], [0.231, 4.959, 18.943], [0.432, 1.638, 19.005], [5.708, 1.866, 19.062], [4.183, 3.401, 21.661], [3.368, -0.002, 17.782], [2.746, 6.899, 23.182], [5.597, 8.648, 21.174], [1.616, 3.297, 19.242], [9.434, -0.099, 21.656], [6.849, 5.15, 22.759], [3.069, 8.65, 21.368], [0.306, 3.402, 23.127], [4.184, 6.902, 21.658], [5.556, -0.099, 23.13], [0.305, -0.1, 23.129], [1.56, 7.922, 17.824], [0.198, 8.737, 19.04], [6.791, 6.803, 18.862], [9.434, 6.9, 21.656], [3.963, 4.924, 13.41], [6.522, 0.713, 10.23], [2.18, 9.364, 13.896], [7.384, 3.314, 14.285], [6.297, 0.048, 14.416], [1.638, 2.042, 17.072], [0.744, 4.132, 14.734], [6.224, 1.751, 13.95], [8.312, 10.438, 17.258], [2.593, 3.6, 13.807], [2.422, 9.711, 16.24], [6.482, 5.124, 13.814], [6.364, 8.192, 12.438], [6.877, 7.638, 14.376], [0.692, 8.689, 15.946], [4.273, 1.792, 17.664], [4.845, 5.051, 15.272], [4.81, 4.603, 11.484], [3.412, 3.666, 15.634], [8.818, 4.025, 12.273], [8.917, 2.675, 15.299]]}, "run_times": ["melt and quench of 2 cells with the learned potential PET-MAD, 64 runs (165 atoms): 2,443 to 5,454 s each on 4 vCPUs (AMD EPYC, Intel Xeon).", "r²SCAN relaxation, 128 runs (165 atoms): 82 to 1,142 s each on 16 vCPUs (AMD EPYC, Intel Xeon).", "HSE06 single point, 4 runs (165 atoms): 401 to 666 s each on 16 vCPUs (AMD EPYC)."]}